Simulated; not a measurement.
{"formula": "Ag4RhF7", "space_group": "F-43m", "property": "refractive index and optical absorption", "method": {"name": "r²SCAN by independent particles, moved to HSE06's gap, without excitons, local fields, phonons or spin–orbit coupling", "program": "dft"}, "notes": ["The onsets share the error of HSE06's gap. In our tests on 13 compounds of Ru, Rh or Os without moments, to which it gave under 2.3 eV, HSE06's gap was always wider than the measured one, by 0.35 eV on average.", "The remaining notes are on the crystal's structure and ground state.", "r²SCAN puts Cu's and Ag's filled d levels too high, so such a compound's gap is typically 1 to 2 eV too narrow, and can close."], "caution": "Some of these results are doubtful; see the notes after them.", "structure": {"cell": {"a": 9.595}, "sites": [["Ag", "16e", 0.3894, 0.3894, 0.3894], ["Rh", "4a", 0, 0, 0], ["F", "4c", 0.25, 0.25, 0.25], ["F", "24f", 0.2072, 0, 0]], "relaxed_in": "r²SCAN", "starting_structure": "a calculated one, made by putting other elements into a structure from the Materials Project or the Crystallography Open Database and relaxing it with the learned potential PET-OMat"}, "values": {"refractive_index_at_long_wavelengths": 1.74, "electronic_permittivity": 3.04, "refractive_index_at_589_nm": 1.83, "abbe_number": null, "onset_of_direct_absorption_at_1_per_μm_eV": 2.6, "onset_above_band_gap_eV": 0.29, "onset_of_direct_absorption_at_10_per_μm_eV": 3.31, "direct_absorption_at_589_nm_per_μm": 0, "efficiency_of_an_ideal_solar_cell_0.5_μm_thick_by_direct_absorption_percent": 8.1}, "ground_state": {"method": "r²SCAN", "program": "dft", "energy_above_hull_meV_per_atom": 108, "magnetic_order": "none"}, "notes_on_the_results": {"notes": ["The shift to HSE06's gap, of 1.60 eV, is probably set by d or f levels. It would then be false for the other transitions, and this spectrum far from the real one.", "Every transition is moved up by 1.60 eV, which makes the least direct gap 2.30 eV, as in HSE06. That is also its band gap.", "The transition across r²SCAN's least direct gap, at X, is forbidden or nearly so: its Kane energy 2|p|²/m is under 0.01 eV. No transition at that point up to 3.0 eV higher has a mean Kane energy of 1 eV.", "Up to 9 eV, the mean ε₂, smoothed, has peaks of 3.0 at 4.0 eV, 3.3 at 5.8 eV, 1.8 at 7.1 eV and 2.1 at 8.1 eV.", "The index rises by 0.1131 from 656 to 486 nm, for an Abbe number of 7.3, which doesn't count, since the crystal absorbs at or near those wavelengths.", "Sunlight (AM1.5G) offers 8.9 mA/cm² above the band gap of 2.30 eV, of which a film 500 nm thick on a mirror, with no reflection at its front, absorbs 4.4. With only the radiative loss of a perfect absorber with that gap, a film's efficiency would be 8.1%. That is as uncertain as the absorption near the edge.", "The shift exceeds the gap that it corrects, so the strength of the absorption near the edge is uncertain.", "Spin–orbit coupling, which is left out, narrows the band gap by 0.07 eV, and may move the onsets by as much."], "on_the_method": {"known_error": "In our test on pyrite, in which so large a shift was set by d levels, this method put the edge of absorption over 1 eV too high."}}, "run_times": {"this_property": ["HSE06 single point (12 atoms, 4×4×4 k-mesh): 20 s on 16 vCPUs (AMD EPYC).", "r²SCAN single point with independent-particle optics, 2 runs (12 atoms, 6×6×6 k-mesh): 17 s (1 k-point for the optics, 22 empty bands) and 1.8 min (49 empty bands) on 4 vCPUs (AMD EPYC).", "Together these used 14 vCPU-minutes."]}}